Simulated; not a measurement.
{"material": "amorphous Sb₃₇Ge₁₈Te₄₅", "family": "selector and phase-change alloys", "design": {"base": "Te", "second": "Sb", "second_percent": 37, "third": "Ge", "third_percent": 18, "fourth": null, "fourth_percent": 0}, "nominal_atomic_percent": {"Ge": 18.0, "Sb": 37.0, "Te": 45.0}, "method": "One cell of this glass, which learned potentials quenched from the melt and DFT then relaxed. One cell's values scatter about the glass's. The melts were cooled under a load, which was chosen to bring six trial glasses near their measured densities. So fast a quench leaves more disorder than a real glass has, and the composition may really crystallise or unmix. VASP then calculated the cells in r²SCAN+rVV10 at one k-point, without spin. A cell counts as relaxed if no force is over 0.15 eV/Å. A learned potential proposes how the ions follow a strain or a field, and directions in which it slides are pinned. That can leave one cell's modulus a fifth too high. The moduli are Voigt's averages, an upper bound. Neighbours are counted within 0.4 Å of the sum of their covalent radii but not across four-membered rings, and their means are over the atoms. The mean bond length averages each kind of bond's median. The formation energy is from the elements' crystals and molecules, whose runs had their own cutoff and k-meshes, with no correction. The electrons' responses are plain r²SCAN's. The spectrum is of independent electrons on a finer mesh, with the empty bands raised by HSE06's shift. Tauc's line is fitted where α is 100,000 to 400,000 per cm. The index is at 1550 nm, from that spectrum alone. The index leaves out the defects' absorption, below the Tauc gap or under 0.25 eV in r²SCAN. A nearly gapless cell's index can be a fifth from the others'.", "check_against_measurements": {"summary": "Against measurements on chalcogenide films and glasses, this method's mean error, and its root-mean-square error in a change, were: density 3% low and 4% (32 cases, and 1 with no value); Young's modulus 14% low and 20% (32 cases); index 7% high and 11% (18 cases); dielectric constant κ 4% high and 24% (8 cases, and 2 with no value); Tauc gap 22% low and 29% (27 cases). Over amorphous materials of all sorts, they were 1% high and 2% for 50 bond lengths, and 1% high and 13% for 53 coordination numbers. Between like materials the Tauc gap did no better than predicting no change. There were too few cases to judge dielectric constant κ. No formation energy or thermal conductivity was compared.", "properties": {"density": {"bar": "met", "least_change_taken_as_resolved": "10%"}, "Young's modulus": {"bar": "missed, with an error in a change of 20%, against a bar of 13% and 44% for predicting no change", "least_change_taken_as_resolved": "22%"}, "refractive index": {"bar": "missed, with an error in a change of 11%, against a bar of 3.5% and 22% for predicting no change", "least_change_taken_as_resolved": "13%"}, "mean bond length": {"bar": "missed, with an error in a change of 2.7% among films, against a bar of 2% and 22% for predicting no change", "least_change_taken_as_resolved": "4%"}, "mean coordination number": {"bar": "missed, with an error in a change of 13% (15% among films), against a bar of 10% and 69% for predicting no change", "least_change_taken_as_resolved": "17%"}}, "failed": {"Tauc gap, between like materials": "an error in a change of 29%, against a bar of 9% and 24% for predicting no change"}}, "atoms_in_the_cell": {"Ge": 18, "Sb": 36, "Te": 44}, "density_g_per_cm3": 5.785, "youngs_modulus_gpa": 22.567, "mean_coordination": 2.776, "mean_bond_length_angstrom": 2.82, "formation_energy_ev_per_atom": 0.07, "static_dielectric_constant": 42.594, "refractive_index": 5.266, "tauc_gap_ev": 0.536, "bulk_modulus_gpa": 20.204, "shear_modulus_gpa": 8.588, "electronic_dielectric_constant": 21.545, "hse06_gap_between_levels_at_gamma_ev": 0.687, "failures": [], "structure_from_the_learned_potential": {"cubic_cell_side_angstrom": 14.659, "positions_angstrom": {"Ge": [[10.367, 7.872, 12.637], [13.557, 5.743, 5.281], [10.134, 4.06, 7.763], [2.889, 7.764, 13.371], [0.633, 4.266, 6.443], [0.364, 4.845, 10.46], [10.017, 3.277, 11.721], [2.22, 7.904, 5.611], [6.367, 4.499, 3.35], [13.165, 5.786, 11.907], [9.191, 12.048, 12.524], [6.7, 12.16, 12.29], [2.561, 6.006, 10.094], [14.329, 1.01, 12.406], [4.32, 0.391, 12.181], [5.611, 12.865, 3.474], [7.82, 5.771, 10.605], [2.91, 13.097, 9.605]], "Sb": [[5.731, 3.02, 8.165], [5.278, 10.068, 1.137], [13.783, 7.64, 3.307], [8.405, 12.414, 6.141], [3.494, 4.904, 7.835], [10.063, 14.192, 13.877], [11.137, 8.774, 6.487], [7.53, 1.299, 4.866], [12.495, 12.389, 3.988], [2.532, 1.989, 2.526], [11.269, 9.119, 3.595], [7.931, 10.311, 4.129], [7.326, 7.333, 1.422], [5.409, 7.029, 7.317], [4.165, 5.71, 12.264], [10.324, 12.15, 10.1], [1.907, 8.647, 9.857], [8.24, 8.611, 6.423], [2.681, 0.152, 5.991], [11.439, 1.381, 1.652], [0.648, 10.313, 1.473], [12.232, 9.987, 0.517], [13.576, 13.951, 6.169], [8.897, 2.728, 1.059], [2.313, 4.102, 13.853], [3.132, 10.131, 12.151], [9.986, 6.678, 2.569], [10.678, 0.775, 10.592], [14.344, 10.132, 13.232], [3.103, 11.889, 0.395], [7.021, 0.659, 2.044], [14.244, 4.313, 1.293], [13.918, 10.668, 8.503], [13.193, 12.239, 10.808], [10.378, 14.435, 3.844], [14.481, 13.06, 1.953]], "Te": [[11.329, 1.519, 6.209], [5.806, 13.684, 6.026], [13.006, 12.825, 14.234], [9.351, 0.726, 8.026], [1.872, 4.853, 2.887], [11.668, 7.02, 0.321], [7.574, 4.823, 6.971], [1.402, 12.371, 6.603], [13.406, 0.295, 9.766], [3.077, 13.472, 2.831], [6.112, 4.766, 0.775], [5.727, 13.4, 10.189], [6.238, 7.725, 9.91], [5.937, 9.67, 12.762], [0.274, 1.568, 0.803], [8.778, 13.105, 1.615], [0.275, 7.049, 7.265], [10.381, 5.646, 9.922], [7.456, 10.69, 8.205], [1.93, 13.697, 12.133], [5.061, 10.297, 4.234], [8.862, 3.758, 3.776], [4.191, 2.192, 0.109], [10.085, 9.307, 9.822], [3.492, 7.896, 1.254], [9.32, 9.989, 14.115], [13.672, 3.653, 8.536], [0.489, 9.79, 4.646], [0.301, 7.183, 13.644], [8.055, 1.258, 13.011], [4.955, 2.715, 4.64], [12.445, 3.338, 13.018], [12.806, 8.635, 10.166], [11.6, 11.77, 7.142], [10.991, 5.911, 5.942], [6.668, 3.438, 10.772], [1.61, 2.721, 11.474], [2.806, 1.005, 8.67], [6.093, 6.969, 3.995], [12.352, 3.541, 3.282], [5.486, 13.532, 14.158], [0.408, 1.563, 4.958], [3.486, 9.365, 7.628], [8.365, 6.138, 13.129]]}}, "structure_relaxed_by_dft": {"cubic_cell_side_angstrom": 14.805, "positions_angstrom": {"Ge": [[10.456, 8.06, 12.752], [13.797, 5.865, 5.347], [10.338, 4.025, 7.836], [2.858, 7.869, 13.474], [0.661, 4.261, 6.578], [0.227, 4.977, 10.561], [10.063, 3.331, 11.925], [2.244, 7.882, 5.721], [6.44, 4.563, 3.31], [13.15, 5.891, 12.042], [9.153, 12.21, 12.555], [6.635, 12.358, 12.357], [2.515, 6.034, 10.191], [14.453, 1.135, 12.626], [4.312, 0.508, 12.447], [5.689, 13.034, 3.339], [7.951, 5.73, 10.705], [2.84, 13.284, 9.885]], "Sb": [[5.741, 3.061, 8.253], [5.361, 10.14, 1.065], [13.982, 7.828, 3.36], [8.511, 12.46, 6.142], [3.491, 4.966, 7.909], [10.042, 14.251, 14.035], [11.279, 8.669, 6.581], [7.541, 1.377, 4.942], [12.812, 12.392, 3.884], [2.557, 1.943, 2.546], [11.345, 9.193, 3.724], [8.101, 10.315, 4.171], [7.537, 7.43, 1.522], [5.525, 7.043, 7.367], [4.151, 5.826, 12.348], [10.306, 12.433, 10.081], [1.923, 8.685, 9.936], [8.319, 8.592, 6.478], [2.751, 0.13, 6.208], [11.57, 1.299, 1.842], [0.54, 10.299, 1.312], [12.36, 10.178, 0.548], [13.762, 13.897, 6.195], [9.125, 2.769, 1.189], [2.308, 4.269, 13.966], [3.145, 10.188, 12.165], [10.177, 6.691, 2.618], [10.747, 0.867, 10.637], [14.374, 10.414, 13.345], [3.118, 11.959, 0.342], [7.185, 0.787, 2.072], [14.43, 4.312, 1.367], [14.019, 10.855, 8.747], [13.091, 12.545, 10.925], [10.626, 14.383, 3.98], [14.762, 13.118, 1.878]], "Te": [[11.47, 1.456, 6.287], [5.929, 13.751, 5.946], [13.153, 13.059, 14.347], [9.435, 0.777, 8.07], [1.939, 4.774, 2.963], [11.751, 7.205, 0.294], [7.686, 4.815, 7.124], [1.529, 12.444, 6.721], [13.472, 0.422, 9.866], [3.069, 13.422, 2.823], [6.412, 4.862, 0.707], [5.666, 13.588, 10.267], [6.396, 7.703, 9.966], [5.92, 9.832, 12.679], [0.25, 1.578, 0.816], [8.77, 13.259, 1.65], [0.277, 7.072, 7.404], [10.511, 5.665, 9.997], [7.57, 10.727, 8.21], [1.917, 13.977, 12.399], [5.173, 10.453, 4.037], [8.91, 3.823, 3.904], [4.181, 2.322, 0.054], [10.143, 9.537, 9.932], [3.624, 7.904, 1.182], [9.383, 10.163, 14.18], [13.771, 3.67, 8.635], [0.633, 9.844, 4.723], [0.263, 7.4, 13.661], [8.148, 1.348, 13.247], [5.016, 2.776, 4.656], [12.522, 3.437, 13.197], [12.83, 8.847, 10.409], [11.776, 11.734, 7.202], [11.182, 5.866, 5.927], [6.799, 3.374, 10.857], [1.517, 2.876, 11.614], [2.739, 1.021, 8.887], [6.082, 7.03, 3.968], [12.571, 3.452, 3.394], [5.473, 13.645, 14.334], [0.473, 1.484, 5.108], [3.579, 9.316, 7.735], [8.522, 6.174, 13.22]]}}, "run_times": ["melt and quench on a learned NEP in LAMMPS, and an anneal on PET-MAD-S 1.6, 6 runs (98 to 102 atoms): 828 to 1,174 s each on 4 vCPUs (AMD EPYC).", "r²SCAN+rVV10 relaxation in VASP, 6 runs (98 to 102 atoms): 558 to 2,395 s each on 16 vCPUs (AMD EPYC, Intel Xeon).", "r²SCAN response to a field in VASP, 3 runs (98 to 102 atoms): 3,381 to 5,662 s each on 16 vCPUs (AMD EPYC, Intel Xeon).", "r²SCAN+rVV10 force constants in VASP, 3 runs (98 to 102 atoms): 651 to 887 s each on 16 vCPUs (Intel Xeon).", "r²SCAN+rVV10 elastic constants in VASP, 6 runs (98 to 102 atoms): 874 to 1,931 s each on 16 vCPUs (AMD EPYC, Intel Xeon).", "HSE06 levels in VASP, 4 runs (98 to 102 atoms): 143 to 277 s each on 16 vCPUs (Intel Xeon).", "r²SCAN optical spectrum in VASP, 4 runs (98 to 102 atoms): 367 to 906 s each on 16 vCPUs (AMD EPYC, Intel Xeon).", "r²SCAN response to a field in VASP, with no result: 122 s on 16 vCPUs (AMD EPYC)."]}